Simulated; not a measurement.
{"material": "amorphous Mg₀.₅Zn₀.₅O₀.₇₃N₀.₁₈ on 4H-SiC", "family": "amorphous insulators on GaN and silicon carbide", "design": {"channel": "4H-SiC", "host": "Mg", "guest": "Zn", "share": 0.5, "nitrogen": 0.2}, "what": "one periodic stack of amorphous Mg₀.₅Zn₀.₅O₀.₇₃N₀.₁₈ and 4H-SiC(0001), with two interfaces", "formula": "Mg34Zn34C120H24N14O59Si120", "method": "Quenched from the melt with the learned potential PET-MAD, and partly relaxed in r²SCAN with the channel's inner planes held. The barriers use this stack's line-up, HSE06 edges for the channel, and dielectric-dependent PBE0 edges for the vibrating glass. The channel is two mirrored halves, whose backs are capped with hydrogen and face each other across a gap.", "check_against_measurements": {"summary": "Barriers for holes were compared with 18 photoemission values from three groups, mostly of simple oxides on GaN. A change of insulator within one group's values was 0.63 eV off, against 1.03 eV for predicting no change, but among the metal oxides alone it was hardly better than predicting no change. Barriers for electrons failed the same check (1.6 eV off, no better than no change), and oxynitrides, the interface's own dipole and the other properties are unchecked.", "properties": {"barrier for holes": {"bar": "missed, with an error in a change of 0.63 eV, where 0.5 was allowed and predicting no change gives 1.03", "least_change_taken_as_resolved": "0.65 eV"}}, "failed": {"barrier for electrons": "an error in a change of 1.63 eV, against a bar of 0.50 and 1.60 for predicting no change"}}, "known_limit": "Against 12 measured cases on GaN and SiC, ten of this method's conduction edges were within about 0.8 eV, as often high as low. MgO's was about 3 eV too low, and that of an oxide of Al and Ti 1.5 eV too high. So a change in the barrier for electrons between insulators was no better than predicting none.", "caveats": ["By our own rule, a cell is partly crystallised if its cations' strongest Bragg peak is over half a perfect crystal's. Glassy ones have 0.15 to 0.4 of it, and some lie between.", "The hybrid's gaps of these glasses can miss those of real films by about 2 eV either way. Silica's is 9.9 eV against a measured 8.9 (Afanas'ev and Stesmans, 2000), and MgO's barriers on GaN are 2.3 eV for holes and 0.1 for electrons, against a measured 1.2 and 2.8 (Supardan and colleagues, 2019)."], "why_null": "On GaN, this method put the conduction edge about 3 eV too low for MgO, and 1.5 eV too high for an oxide of Al and Ti, so it gives no barrier for electrons for insulators like those.", "quench_ps": 13.8, "partly_crystallised": false, "strongest_bragg_peak_of_the_cations": 0.292, "barriers_ev": {"electrons": null, "holes": 1.84}, "r2scan_gap_at_one_k_point_ev": 0.899, "largest_force_left_ev_angstrom": 0.313, "structure_from_learned_potential": {"lattice_angstrom": [[9.228, 5.328, 0.0], [-9.228, 5.328, 0.0], [0.0, 0.0, 47.846]], "sites_fractional": [["Si", 0.0018, 0.5031, 0.5733], ["Si", 0.1663, 0.8379, 0.575], ["Si", 0.9994, 0.0017, 0.5727], ["Si", 0.1659, 0.3354, 0.5742], ["Si", 0.3327, 0.6688, 0.5721], ["Si", 0.3344, 0.1716, 0.5728], ["Si", 0.5022, 0.5066, 0.5725], ["Si", 0.6652, 0.8387, 0.572], ["Si", 0.5007, 0.0074, 0.5725], ["Si", 0.6662, 0.3394, 0.5728], ["Si", 0.8352, 0.6726, 0.5738], ["Si", 0.8321, 0.1723, 0.5722], ["C", 0.1662, 0.6705, 0.5602], ["C", 0.3323, 0.0034, 0.56], ["C", 0.1663, 0.1686, 0.5601], ["C", 0.3335, 0.5022, 0.5597], ["C", 0.4988, 0.8381, 0.5595], ["C", 0.5002, 0.3383, 0.5596], ["C", 0.669, 0.6721, 0.5597], ["C", 0.8336, 0.0046, 0.5597], ["C", 0.6664, 0.1726, 0.5593], ["C", 0.8349, 0.505, 0.5605], ["C", 0.0005, 0.836, 0.56], ["C", 0.0005, 0.3371, 0.5597], ["Si", 0.1663, 0.6674, 0.5205], ["Si", 0.3327, 0.0002, 0.5205], ["Si", 0.1665, 0.1669, 0.5205], ["Si", 0.333, 0.4999, 0.5203], ["Si", 0.4996, 0.8341, 0.5201], ["Si", 0.4998, 0.334, 0.5202], ["Si", 0.6673, 0.6675, 0.5202], ["Si", 0.8336, 0.0008, 0.5202], ["Si", 0.6665, 0.1677, 0.52], ["Si", 0.8338, 0.501, 0.5205], ["Si", 0.0002, 0.8336, 0.5205], ["Si", 0.0003, 0.3341, 0.5204], ["C", 0.1667, 0.5, 0.5071], ["C", 0.3333, 0.8333, 0.5071], ["C", 0.1667, 1.0, 0.5071], ["C", 0.3333, 0.3333, 0.5071], ["C", 0.5, 0.6667, 0.5071], ["C", 0.5, 0.1667, 0.5071], ["C", 0.6667, 0.5, 0.5071], ["C", 0.8333, 0.8333, 0.5071], ["C", 0.6667, 1.0, 0.5071], ["C", 0.8333, 0.3333, 0.5071], ["C", 0.0, 0.6667, 0.5071], ["C", 0.0, 0.1667, 0.5071], ["Si", 0.1667, 0.5, 0.4675], ["Si", 0.3333, 0.8333, 0.4675], ["Si", 0.1667, 1.0, 0.4675], ["Si", 0.3333, 0.3333, 0.4675], ["Si", 0.5, 0.6667, 0.4675], ["Si", 0.5, 0.1667, 0.4675], ["Si", 0.6667, 0.5, 0.4675], ["Si", 0.8333, 0.8333, 0.4675], ["Si", 0.6667, 1.0, 0.4675], ["Si", 0.8333, 0.3333, 0.4675], ["Si", 0.0, 0.6667, 0.4675], ["Si", 0.0, 0.1667, 0.4675], ["C", 0.1667, 0.6667, 0.4543], ["C", 0.3333, 0.0, 0.4543], ["C", 0.1667, 0.1667, 0.4543], ["C", 0.3333, 0.5, 0.4543], ["C", 0.5, 0.8333, 0.4543], ["C", 0.5, 0.3333, 0.4543], ["C", 0.6667, 0.6667, 0.4543], ["C", 0.8333, 0.0, 0.4543], ["C", 0.6667, 0.1667, 0.4543], ["C", 0.8333, 0.5, 0.4543], ["C", 0.0, 0.8333, 0.4543], ["C", 0.0, 0.3333, 0.4543], ["Si", 0.1667, 0.6667, 0.4149], ["Si", 0.3333, 0.0, 0.4149], ["Si", 0.1667, 0.1667, 0.4149], ["Si", 0.3333, 0.5, 0.4149], ["Si", 0.5, 0.8333, 0.4149], ["Si", 0.5, 0.3333, 0.4149], ["Si", 0.6667, 0.6667, 0.4149], ["Si", 0.8333, 0.0, 0.4149], ["Si", 0.6667, 0.1667, 0.4149], ["Si", 0.8333, 0.5, 0.4149], ["Si", 0.0, 0.8333, 0.4149], ["Si", 0.0, 0.3333, 0.4149], ["C", 1.0, 0.5, 0.4018], ["C", 0.1667, 0.8333, 0.4018], ["C", 0.0, 0.0, 0.4018], ["C", 0.1667, 0.3333, 0.4018], ["C", 0.3333, 0.6667, 0.4018], ["C", 0.3333, 0.1667, 0.4018], ["C", 0.5, 0.5, 0.4018], ["C", 0.6667, 0.8333, 0.4018], ["C", 0.5, 1.0, 0.4018], ["C", 0.6667, 0.3333, 0.4018], ["C", 0.8333, 0.6667, 0.4018], ["C", 0.8333, 0.1667, 0.4018], ["Si", 1.0, 0.5, 0.3623], ["Si", 0.1667, 0.8333, 0.3623], ["Si", 0.0, 0.0, 0.3623], ["Si", 0.1667, 0.3333, 0.3623], ["Si", 0.3333, 0.6667, 0.3623], ["Si", 0.3333, 0.1667, 0.3623], ["Si", 0.5, 0.5, 0.3623], ["Si", 0.6667, 0.8333, 0.3623], ["Si", 0.5, 1.0, 0.3623], ["Si", 0.6667, 0.3333, 0.3623], ["Si", 0.8333, 0.6667, 0.3623], ["Si", 0.8333, 0.1667, 0.3623], ["C", 0.1667, 0.6667, 0.3491], ["C", 0.3333, 0.0, 0.3491], ["C", 0.1667, 0.1667, 0.3491], ["C", 0.3333, 0.5, 0.3491], ["C", 0.5, 0.8333, 0.3491], ["C", 0.5, 0.3333, 0.3491], ["C", 0.6667, 0.6667, 0.3491], ["C", 0.8333, 0.0, 0.3491], ["C", 0.6667, 0.1667, 0.3491], ["C", 0.8333, 0.5, 0.3491], ["C", 0.0, 0.8333, 0.3491], ["C", 0.0, 0.3333, 0.3491], ["H", 0.1667, 0.6667, 0.3267], ["H", 0.3333, 0.0, 0.3267], ["H", 0.1667, 0.1667, 0.3267], ["H", 0.3333, 0.5, 0.3267], ["H", 0.5, 0.8333, 0.3267], ["H", 0.5, 0.3333, 0.3267], ["H", 0.6667, 0.6667, 0.3267], ["H", 0.8333, 0.0, 0.3267], ["H", 0.6667, 0.1667, 0.3267], ["H", 0.8333, 0.5, 0.3267], ["H", 0.0, 0.8333, 0.3267], ["H", 0.0, 0.3333, 0.3267], ["Si", 0.0028, 0.5036, 0.9974], ["Si", 0.1635, 0.8341, 0.9985], ["Si", 0.9976, 0.9983, 0.0008], ["Si", 0.1684, 0.3343, 0.9987], ["Si", 0.3309, 0.6677, 0.9996], ["Si", 0.3332, 0.1705, 0.999], ["Si", 0.5025, 0.5029, 0.0009], ["Si", 0.6638, 0.8345, 0.003], ["Si", 0.4993, 0.9999, 0.9983], ["Si", 0.6661, 0.3307, 0.9995], ["Si", 0.8305, 0.6674, 0.0015], ["Si", 0.8299, 0.1598, 0.9977], ["C", 0.1652, 0.6687, 0.0124], ["C", 0.3322, 0.0018, 0.0116], ["C", 0.1661, 0.1673, 0.0127], ["C", 0.3333, 0.5002, 0.0128], ["C", 0.496, 0.8343, 0.0137], ["C", 0.5007, 0.3341, 0.0127], ["C", 0.6653, 0.667, 0.0148], ["C", 0.8335, 0.0002, 0.0141], ["C", 0.6661, 0.1654, 0.0125], ["C", 0.833, 0.4993, 0.0123], ["C", 0.9987, 0.8329, 0.0136], ["C", 0.9996, 0.3331, 0.0112], ["Si", 0.1661, 0.6669, 0.052], ["Si", 0.3332, 0.0002, 0.0518], ["Si", 0.1666, 0.167, 0.0523], ["Si", 0.3329, 0.4999, 0.0524], ["Si", 0.4987, 0.8338, 0.0527], ["Si", 0.5001, 0.3331, 0.0525], ["Si", 0.6664, 0.6665, 0.0535], ["Si", 0.8338, 0.0009, 0.0529], ["Si", 0.6668, 0.1664, 0.052], ["Si", 0.8336, 0.4994, 0.0522], ["Si", 0.0001, 0.8332, 0.0528], ["Si", 0.9998, 0.3334, 0.0514], ["C", 0.1667, 0.5, 0.0657], ["C", 0.3333, 0.8333, 0.0657], ["C", 0.1667, 1.0, 0.0657], ["C", 0.3333, 0.3333, 0.0657], ["C", 0.5, 0.6667, 0.0657], ["C", 0.5, 0.1667, 0.0657], ["C", 0.6667, 0.5, 0.0657], ["C", 0.8333, 0.8333, 0.0657], ["C", 0.6667, 1.0, 0.0657], ["C", 0.8333, 0.3333, 0.0657], ["C", 0.0, 0.6667, 0.0657], ["C", 0.0, 0.1667, 0.0657], ["Si", 0.1667, 0.5, 0.1052], ["Si", 0.3333, 0.8333, 0.1052], ["Si", 0.1667, 1.0, 0.1052], ["Si", 0.3333, 0.3333, 0.1052], ["Si", 0.5, 0.6667, 0.1052], ["Si", 0.5, 0.1667, 0.1052], ["Si", 0.6667, 0.5, 0.1052], ["Si", 0.8333, 0.8333, 0.1052], ["Si", 0.6667, 1.0, 0.1052], ["Si", 0.8333, 0.3333, 0.1052], ["Si", 0.0, 0.6667, 0.1052], ["Si", 0.0, 0.1667, 0.1052], ["C", 0.1667, 0.6667, 0.1184], ["C", 0.3333, 0.0, 0.1184], ["C", 0.1667, 0.1667, 0.1184], ["C", 0.3333, 0.5, 0.1184], ["C", 0.5, 0.8333, 0.1184], ["C", 0.5, 0.3333, 0.1184], ["C", 0.6667, 0.6667, 0.1184], ["C", 0.8333, 0.0, 0.1184], ["C", 0.6667, 0.1667, 0.1184], ["C", 0.8333, 0.5, 0.1184], ["C", 0.0, 0.8333, 0.1184], ["C", 0.0, 0.3333, 0.1184], ["Si", 0.1667, 0.6667, 0.1579], ["Si", 0.3333, 0.0, 0.1579], ["Si", 0.1667, 0.1667, 0.1579], ["Si", 0.3333, 0.5, 0.1579], ["Si", 0.5, 0.8333, 0.1579], ["Si", 0.5, 0.3333, 0.1579], ["Si", 0.6667, 0.6667, 0.1579], ["Si", 0.8333, 0.0, 0.1579], ["Si", 0.6667, 0.1667, 0.1579], ["Si", 0.8333, 0.5, 0.1579], ["Si", 0.0, 0.8333, 0.1579], ["Si", 0.0, 0.3333, 0.1579], ["C", 1.0, 0.5, 0.1709], ["C", 0.1667, 0.8333, 0.1709], ["C", 0.0, 0.0, 0.1709], ["C", 0.1667, 0.3333, 0.1709], ["C", 0.3333, 0.6667, 0.1709], ["C", 0.3333, 0.1667, 0.1709], ["C", 0.5, 0.5, 0.1709], ["C", 0.6667, 0.8333, 0.1709], ["C", 0.5, 1.0, 0.1709], ["C", 0.6667, 0.3333, 0.1709], ["C", 0.8333, 0.6667, 0.1709], ["C", 0.8333, 0.1667, 0.1709], ["Si", 1.0, 0.5, 0.2105], ["Si", 0.1667, 0.8333, 0.2105], ["Si", 0.0, 0.0, 0.2105], ["Si", 0.1667, 0.3333, 0.2105], ["Si", 0.3333, 0.6667, 0.2105], ["Si", 0.3333, 0.1667, 0.2105], ["Si", 0.5, 0.5, 0.2105], ["Si", 0.6667, 0.8333, 0.2105], ["Si", 0.5, 1.0, 0.2105], ["Si", 0.6667, 0.3333, 0.2105], ["Si", 0.8333, 0.6667, 0.2105], ["Si", 0.8333, 0.1667, 0.2105], ["C", 0.1667, 0.6667, 0.2237], ["C", 0.3333, 0.0, 0.2237], ["C", 0.1667, 0.1667, 0.2237], ["C", 0.3333, 0.5, 0.2237], ["C", 0.5, 0.8333, 0.2237], ["C", 0.5, 0.3333, 0.2237], ["C", 0.6667, 0.6667, 0.2237], ["C", 0.8333, 0.0, 0.2237], ["C", 0.6667, 0.1667, 0.2237], ["C", 0.8333, 0.5, 0.2237], ["C", 0.0, 0.8333, 0.2237], ["C", 0.0, 0.3333, 0.2237], ["H", 0.1667, 0.6667, 0.246], ["H", 0.3333, 0.0, 0.246], ["H", 0.1667, 0.1667, 0.246], ["H", 0.3333, 0.5, 0.246], ["H", 0.5, 0.8333, 0.246], ["H", 0.5, 0.3333, 0.246], ["H", 0.6667, 0.6667, 0.246], ["H", 0.8333, 0.0, 0.246], ["H", 0.6667, 0.1667, 0.246], ["H", 0.8333, 0.5, 0.246], ["H", 0.0, 0.8333, 0.246], ["H", 0.0, 0.3333, 0.246], ["O", 0.5049, 0.0208, 0.6068], ["Mg", 0.2781, 0.3367, 0.8314], ["Zn", 0.943, 0.8587, 0.8982], ["Mg", 0.7886, 0.7767, 0.8409], ["N", 0.236, 0.9742, 0.8003], ["O", 0.6577, 0.8126, 0.9193], ["O", 0.5196, 0.3638, 0.9133], ["O", 0.4377, 0.7974, 0.8709], ["Mg", 0.6715, 0.052, 0.8659], ["Mg", 0.1748, 0.5076, 0.6304], ["O", 0.004, 0.5031, 0.6084], ["O", 0.0291, 0.3273, 0.9142], ["N", 0.4076, 0.2097, 0.7465], ["O", 0.506, 0.5417, 0.7668], ["Zn", 0.9907, 0.6652, 0.9444], ["Mg", 0.5026, 0.6818, 0.6299], ["O", 0.2251, 0.3154, 0.7908], ["O", 0.8348, 0.0248, 0.6512], ["N", 0.0093, 0.5109, 0.9612], ["Zn", 0.9828, 0.0558, 0.6809], ["O", 0.0099, 0.0322, 0.8111], ["O", 0.6633, 0.3285, 0.9642], ["Zn", 0.4545, 0.4153, 0.7345], ["O", 0.6263, 0.9003, 0.7657], ["Zn", 0.6211, 0.4581, 0.7887], ["Zn", 0.6732, 0.8235, 0.6881], ["Mg", 0.5149, 0.6831, 0.8926], ["N", 0.3666, 0.5621, 0.8292], ["O", 0.6588, 0.8327, 0.9694], ["Mg", 0.3953, 0.945, 0.8909], ["O", 0.7851, 0.4273, 0.8671], ["N", 0.3218, 0.8532, 0.7207], ["Mg", 0.8141, 0.8453, 0.629], ["O", 0.9743, 0.8329, 0.8586], ["Zn", 0.6863, 0.7389, 0.7734], ["O", 0.7093, 0.9203, 0.8333], ["Mg", 0.4279, 0.0896, 0.8254], ["N", 0.8702, 0.6605, 0.912], ["O", 0.1792, 0.333, 0.9637], ["O", 0.9949, 0.9941, 0.9663], ["O", 0.4801, 0.8423, 0.652], ["Zn", 0.1851, 0.3563, 0.6799], ["O", 0.2639, 0.6699, 0.7733], ["O", 0.3333, 0.1828, 0.9643], ["Zn", 0.6538, 0.0109, 0.6332], ["O", 0.0081, 0.3462, 0.6708], ["Mg", 0.6741, 0.497, 0.9454], ["Zn", 0.9965, 0.1712, 0.626], ["O", 0.9812, 0.5447, 0.7249], ["Zn", 0.9223, 0.0857, 0.8378], ["O", 0.8189, 0.6699, 0.9672], ["Mg", 0.8113, 0.8319, 0.9469], ["O", 0.9924, 0.9933, 0.6073], ["O", 0.3288, 0.3497, 0.7016], ["O", 0.8261, 0.1768, 0.6065], ["O", 0.5042, 0.0022, 0.9641], ["Mg", 0.9965, 0.5184, 0.6837], ["Zn", 0.4766, 0.7988, 0.735], ["Mg", 0.9336, 0.3729, 0.8819], ["O", 0.8456, 0.5093, 0.6571], ["O", 0.5998, 0.0644, 0.9034], ["Zn", 0.8841, 0.9034, 0.7326], ["O", 0.8372, 0.6777, 0.6088], ["Mg", 0.1721, 0.0084, 0.9438], ["Zn", 0.3409, 0.3562, 0.6267], ["Zn", 0.739, 0.0656, 0.7377], ["Zn", 0.49, 0.1475, 0.9404], ["Mg", 0.8178, 0.5838, 0.7367], ["Mg", 0.3676, 0.3706, 0.9404], ["Mg", 0.1677, 0.6747, 0.7389], ["Mg", 0.518, 0.5261, 0.6832], ["O", 0.3333, 0.6665, 0.6065], ["O", 0.0361, 0.0469, 0.9144], ["O", 0.6594, 0.8396, 0.6062], ["Mg", 0.3366, 0.5372, 0.7859], ["O", 0.1697, 0.6733, 0.6642], ["Zn", 0.87, 0.3547, 0.7476], ["N", 0.7337, 0.225, 0.7177], ["N", 0.1643, 0.8387, 0.611], ["Zn", 0.1792, 0.0138, 0.6289], ["O", 0.6636, 0.3475, 0.6072], ["Mg", 0.5058, 0.182, 0.6324], ["O", 0.146, 0.1435, 0.6589], ["O", 0.5158, 0.5118, 0.9661], ["O", 0.6788, 0.1976, 0.6555], ["N", 0.8892, 0.782, 0.758], ["O", 0.1486, 0.8379, 0.9644], ["N", 0.4868, 0.3191, 0.8194], ["Mg", 0.8079, 0.1703, 0.6821], ["Mg", 0.1503, 0.9975, 0.8429], ["Mg", 0.1822, 0.5005, 0.9396], ["O", 0.746, 0.4272, 0.765], ["O", 0.367, 0.5369, 0.9187], ["Zn", 0.6032, 0.2696, 0.7375], ["Mg", 0.6494, 0.9882, 0.9383], ["Zn", 0.8571, 0.3257, 0.9507], ["O", 0.3437, 0.1802, 0.6074], ["Zn", 0.3498, 0.0269, 0.7345], ["O", 0.6243, 0.1246, 0.8281], ["Zn", 0.8246, 0.3415, 0.629], ["N", 0.5001, 0.6855, 0.7073], ["O", 0.3296, 0.6604, 0.9658], ["Mg", 0.3621, 0.6862, 0.6785], ["O", 0.3393, 0.5198, 0.6553], ["Zn", 0.0275, 0.1979, 0.7859], ["Zn", 0.2568, 0.606, 0.856], ["O", 0.3369, 0.045, 0.6598], ["Zn", 0.0375, 0.8933, 0.7844], ["O", 0.32, 0.0414, 0.9161], ["N", 0.1634, 0.335, 0.6096], ["Zn", 0.0683, 0.209, 0.8887], ["Zn", 0.2914, 0.8854, 0.6825], ["Zn", 0.336, 0.2022, 0.6798], ["N", 0.8228, 0.1427, 0.962], ["Mg", 0.3581, 0.187, 0.8873], ["O", 0.634, 0.6341, 0.8672], ["Mg", 0.6947, 0.0409, 0.7987], ["O", 0.2038, 0.2033, 0.8625], ["O", 0.8607, 0.1932, 0.7742], ["O", 0.7054, 0.6529, 0.8091], ["Mg", 0.6808, 0.5057, 0.8887], ["Zn", 0.5145, 0.7628, 0.8356], ["O", 0.8907, 0.1848, 0.8648], ["N", 0.8365, 0.0017, 0.7078], ["Zn", 0.9687, 0.65, 0.8762], ["O", 0.0893, 0.5695, 0.8725], ["Mg", 0.0007, 0.6616, 0.6308], ["Mg", 0.4989, 0.6772, 0.9478], ["Zn", 0.6633, 0.3257, 0.8372], ["Mg", 0.6746, 0.5207, 0.6324], ["Zn", 0.2671, 0.8269, 0.7891], ["Mg", 0.3273, 0.2012, 0.7841], ["O", 0.5132, 0.3574, 0.6562], ["O", 0.5124, 0.5181, 0.607], ["O", 0.6678, 0.6899, 0.6552], ["O", 0.3357, 0.0329, 0.8605], ["Mg", 0.6753, 0.3564, 0.6811], ["Zn", 0.5393, 0.5225, 0.8339], ["Mg", 0.0042, 0.1681, 0.9442], ["Zn", 0.3354, 0.8415, 0.6261], ["O", 0.6466, 0.4769, 0.7106]]}, "structure_after_r2scan": {"lattice_angstrom": [[9.228, 5.328, 0.0], [-9.228, 5.328, 0.0], [0.0, 0.0, 47.846]], "sites_fractional": [["Si", 0.0006, 0.4971, 0.5728], ["Si", 0.1656, 0.832, 0.5751], ["Si", 0.9981, 0.9964, 0.5725], ["Si", 0.1644, 0.3292, 0.5742], ["Si", 0.3332, 0.6643, 0.5724], ["Si", 0.3337, 0.1659, 0.5727], ["Si", 0.5018, 0.5017, 0.5722], ["Si", 0.6644, 0.8333, 0.5722], ["Si", 0.4998, 0.0011, 0.5726], ["Si", 0.6657, 0.334, 0.5724], ["Si", 0.8353, 0.6673, 0.5737], ["Si", 0.8317, 0.1666, 0.5721], ["C", 0.1664, 0.6659, 0.5605], ["C", 0.3322, 0.9986, 0.5602], ["C", 0.1658, 0.1639, 0.5601], ["C", 0.3327, 0.4977, 0.5599], ["C", 0.4986, 0.8333, 0.5597], ["C", 0.4995, 0.3336, 0.5596], ["C", 0.6688, 0.6679, 0.5599], ["C", 0.8323, 0.9995, 0.5597], ["C", 0.6657, 0.1672, 0.5595], ["C", 0.8342, 0.5002, 0.5603], ["C", 0.0003, 0.8317, 0.5601], ["C", 0.9996, 0.3317, 0.5596], ["Si", 0.1665, 0.6667, 0.5206], ["Si", 0.3326, 0.9993, 0.5205], ["Si", 0.1665, 0.1661, 0.5205], ["Si", 0.3328, 0.4992, 0.5204], ["Si", 0.4995, 0.8333, 0.5201], ["Si", 0.4996, 0.3332, 0.5201], ["Si", 0.6674, 0.667, 0.5203], ["Si", 0.8332, 0.9999, 0.5201], ["Si", 0.6664, 0.1668, 0.5201], ["Si", 0.8336, 0.5002, 0.5204], ["Si", 0.0003, 0.8328, 0.5205], ["Si", 0.0002, 0.3331, 0.5203], ["C", 0.1667, 0.5, 0.5071], ["C", 0.3333, 0.8333, 0.5071], ["C", 0.1667, 1.0, 0.5071], ["C", 0.3333, 0.3333, 0.5071], ["C", 0.5, 0.6667, 0.5071], ["C", 0.5, 0.1667, 0.5071], ["C", 0.6667, 0.5, 0.5071], ["C", 0.8333, 0.8333, 0.5071], ["C", 0.6667, 1.0, 0.5071], ["C", 0.8333, 0.3333, 0.5071], ["C", 0.0, 0.6667, 0.5071], ["C", 0.0, 0.1667, 0.5071], ["Si", 0.1667, 0.5, 0.4675], ["Si", 0.3333, 0.8333, 0.4675], ["Si", 0.1667, 1.0, 0.4675], ["Si", 0.3333, 0.3333, 0.4675], ["Si", 0.5, 0.6667, 0.4675], ["Si", 0.5, 0.1667, 0.4675], ["Si", 0.6667, 0.5, 0.4675], ["Si", 0.8333, 0.8333, 0.4675], ["Si", 0.6667, 1.0, 0.4675], ["Si", 0.8333, 0.3333, 0.4675], ["Si", 0.0, 0.6667, 0.4675], ["Si", 0.0, 0.1667, 0.4675], ["C", 0.1667, 0.6667, 0.4543], ["C", 0.3333, 0.0, 0.4543], ["C", 0.1667, 0.1667, 0.4543], ["C", 0.3333, 0.5, 0.4543], ["C", 0.5, 0.8333, 0.4543], ["C", 0.5, 0.3333, 0.4543], ["C", 0.6667, 0.6667, 0.4543], ["C", 0.8333, 0.0, 0.4543], ["C", 0.6667, 0.1667, 0.4543], ["C", 0.8333, 0.5, 0.4543], ["C", 0.0, 0.8333, 0.4543], ["C", 0.0, 0.3333, 0.4543], ["Si", 0.1667, 0.6667, 0.4149], ["Si", 0.3333, 0.0, 0.4149], ["Si", 0.1667, 0.1667, 0.4149], ["Si", 0.3333, 0.5, 0.4149], ["Si", 0.5, 0.8333, 0.4149], ["Si", 0.5, 0.3333, 0.4149], ["Si", 0.6667, 0.6667, 0.4149], ["Si", 0.8333, 0.0, 0.4149], ["Si", 0.6667, 0.1667, 0.4149], ["Si", 0.8333, 0.5, 0.4149], ["Si", 0.0, 0.8333, 0.4149], ["Si", 0.0, 0.3333, 0.4149], ["C", 1.0, 0.5, 0.4018], ["C", 0.1667, 0.8333, 0.4018], ["C", 0.0, 0.0, 0.4018], ["C", 0.1667, 0.3333, 0.4018], ["C", 0.3333, 0.6667, 0.4018], ["C", 0.3333, 0.1667, 0.4018], ["C", 0.5, 0.5, 0.4018], ["C", 0.6667, 0.8333, 0.4018], ["C", 0.5, 1.0, 0.4018], ["C", 0.6667, 0.3333, 0.4018], ["C", 0.8333, 0.6667, 0.4018], ["C", 0.8333, 0.1667, 0.4018], ["Si", 1.0, 0.5, 0.3623], ["Si", 0.1667, 0.8333, 0.3623], ["Si", 0.0, 0.0, 0.3623], ["Si", 0.1667, 0.3333, 0.3623], ["Si", 0.3333, 0.6667, 0.3623], ["Si", 0.3333, 0.1667, 0.3623], ["Si", 0.5, 0.5, 0.3623], ["Si", 0.6667, 0.8333, 0.3623], ["Si", 0.5, 1.0, 0.3623], ["Si", 0.6667, 0.3333, 0.3623], ["Si", 0.8333, 0.6667, 0.3623], ["Si", 0.8333, 0.1667, 0.3623], ["C", 0.1667, 0.6667, 0.3491], ["C", 0.3333, 0.0, 0.3491], ["C", 0.1667, 0.1667, 0.3491], ["C", 0.3333, 0.5, 0.3491], ["C", 0.5, 0.8333, 0.3491], ["C", 0.5, 0.3333, 0.3491], ["C", 0.6667, 0.6667, 0.3491], ["C", 0.8333, 0.0, 0.3491], ["C", 0.6667, 0.1667, 0.3491], ["C", 0.8333, 0.5, 0.3491], ["C", 0.0, 0.8333, 0.3491], ["C", 0.0, 0.3333, 0.3491], ["H", 0.1667, 0.6667, 0.3267], ["H", 0.3333, 0.0, 0.3267], ["H", 0.1667, 0.1667, 0.3267], ["H", 0.3333, 0.5, 0.3267], ["H", 0.5, 0.8333, 0.3267], ["H", 0.5, 0.3333, 0.3267], ["H", 0.6667, 0.6667, 0.3267], ["H", 0.8333, 0.0, 0.3267], ["H", 0.6667, 0.1667, 0.3267], ["H", 0.8333, 0.5, 0.3267], ["H", 0.0, 0.8333, 0.3267], ["H", 0.0, 0.3333, 0.3267], ["Si", 0.0061, 0.5018, 0.9981], ["Si", 0.1629, 0.8313, 0.9992], ["Si", 0.0007, 0.0016, 0.0017], ["Si", 0.17, 0.3349, 0.9999], ["Si", 0.3342, 0.6688, 0.999], ["Si", 0.3303, 0.1677, 0.9995], ["Si", 0.5025, 0.5012, 0.0006], ["Si", 0.6648, 0.8368, 0.001], ["Si", 0.4983, 0.0032, 0.9992], ["Si", 0.6662, 0.3342, 0.9996], ["Si", 0.8339, 0.6705, 0.001], ["Si", 0.8305, 0.1634, 0.9987], ["C", 0.1681, 0.6682, 0.0125], ["C", 0.3305, 0.0006, 0.012], ["C", 0.1673, 0.1686, 0.0135], ["C", 0.3354, 0.5018, 0.0128], ["C", 0.4984, 0.8363, 0.0129], ["C", 0.4994, 0.3329, 0.0126], ["C", 0.6662, 0.669, 0.0134], ["C", 0.8329, 0.0002, 0.0136], ["C", 0.6662, 0.1684, 0.0127], ["C", 0.8352, 0.5015, 0.012], ["C", 0.0001, 0.8345, 0.0138], ["C", 0.0006, 0.3326, 0.0121], ["Si", 0.1668, 0.6668, 0.0521], ["Si", 0.3326, 0.9999, 0.0521], ["Si", 0.1669, 0.1671, 0.0528], ["Si", 0.3335, 0.5002, 0.0524], ["Si", 0.4993, 0.8339, 0.0524], ["Si", 0.4997, 0.3328, 0.0525], ["Si", 0.6664, 0.6671, 0.0528], ["Si", 0.8331, 0.0002, 0.0528], ["Si", 0.6668, 0.1671, 0.0522], ["Si", 0.834, 0.4999, 0.0521], ["Si", 0.0001, 0.8333, 0.0529], ["Si", 1.0, 0.3331, 0.0519], ["C", 0.1667, 0.5, 0.0657], ["C", 0.3333, 0.8333, 0.0657], ["C", 0.1667, 1.0, 0.0657], ["C", 0.3333, 0.3333, 0.0657], ["C", 0.5, 0.6667, 0.0657], ["C", 0.5, 0.1667, 0.0657], ["C", 0.6667, 0.5, 0.0657], ["C", 0.8333, 0.8333, 0.0657], ["C", 0.6667, 1.0, 0.0657], ["C", 0.8333, 0.3333, 0.0657], ["C", 0.0, 0.6667, 0.0657], ["C", 0.0, 0.1667, 0.0657], ["Si", 0.1667, 0.5, 0.1052], ["Si", 0.3333, 0.8333, 0.1052], ["Si", 0.1667, 1.0, 0.1052], ["Si", 0.3333, 0.3333, 0.1052], ["Si", 0.5, 0.6667, 0.1052], ["Si", 0.5, 0.1667, 0.1052], ["Si", 0.6667, 0.5, 0.1052], ["Si", 0.8333, 0.8333, 0.1052], ["Si", 0.6667, 1.0, 0.1052], ["Si", 0.8333, 0.3333, 0.1052], ["Si", 0.0, 0.6667, 0.1052], ["Si", 0.0, 0.1667, 0.1052], ["C", 0.1667, 0.6667, 0.1184], ["C", 0.3333, 0.0, 0.1184], ["C", 0.1667, 0.1667, 0.1184], ["C", 0.3333, 0.5, 0.1184], ["C", 0.5, 0.8333, 0.1184], ["C", 0.5, 0.3333, 0.1184], ["C", 0.6667, 0.6667, 0.1184], ["C", 0.8333, 0.0, 0.1184], ["C", 0.6667, 0.1667, 0.1184], ["C", 0.8333, 0.5, 0.1184], ["C", 0.0, 0.8333, 0.1184], ["C", 0.0, 0.3333, 0.1184], ["Si", 0.1667, 0.6667, 0.1579], ["Si", 0.3333, 0.0, 0.1579], ["Si", 0.1667, 0.1667, 0.1579], ["Si", 0.3333, 0.5, 0.1579], ["Si", 0.5, 0.8333, 0.1579], ["Si", 0.5, 0.3333, 0.1579], ["Si", 0.6667, 0.6667, 0.1579], ["Si", 0.8333, 0.0, 0.1579], ["Si", 0.6667, 0.1667, 0.1579], ["Si", 0.8333, 0.5, 0.1579], ["Si", 0.0, 0.8333, 0.1579], ["Si", 0.0, 0.3333, 0.1579], ["C", 1.0, 0.5, 0.1709], ["C", 0.1667, 0.8333, 0.1709], ["C", 0.0, 0.0, 0.1709], ["C", 0.1667, 0.3333, 0.1709], ["C", 0.3333, 0.6667, 0.1709], ["C", 0.3333, 0.1667, 0.1709], ["C", 0.5, 0.5, 0.1709], ["C", 0.6667, 0.8333, 0.1709], ["C", 0.5, 1.0, 0.1709], ["C", 0.6667, 0.3333, 0.1709], ["C", 0.8333, 0.6667, 0.1709], ["C", 0.8333, 0.1667, 0.1709], ["Si", 1.0, 0.5, 0.2105], ["Si", 0.1667, 0.8333, 0.2105], ["Si", 0.0, 0.0, 0.2105], ["Si", 0.1667, 0.3333, 0.2105], ["Si", 0.3333, 0.6667, 0.2105], ["Si", 0.3333, 0.1667, 0.2105], ["Si", 0.5, 0.5, 0.2105], ["Si", 0.6667, 0.8333, 0.2105], ["Si", 0.5, 1.0, 0.2105], ["Si", 0.6667, 0.3333, 0.2105], ["Si", 0.8333, 0.6667, 0.2105], ["Si", 0.8333, 0.1667, 0.2105], ["C", 0.1667, 0.6667, 0.2237], ["C", 0.3333, 0.0, 0.2237], ["C", 0.1667, 0.1667, 0.2237], ["C", 0.3333, 0.5, 0.2237], ["C", 0.5, 0.8333, 0.2237], ["C", 0.5, 0.3333, 0.2237], ["C", 0.6667, 0.6667, 0.2237], ["C", 0.8333, 0.0, 0.2237], ["C", 0.6667, 0.1667, 0.2237], ["C", 0.8333, 0.5, 0.2237], ["C", 0.0, 0.8333, 0.2237], ["C", 0.0, 0.3333, 0.2237], ["H", 0.1667, 0.6667, 0.246], ["H", 0.3333, 0.0, 0.246], ["H", 0.1667, 0.1667, 0.246], ["H", 0.3333, 0.5, 0.246], ["H", 0.5, 0.8333, 0.246], ["H", 0.5, 0.3333, 0.246], ["H", 0.6667, 0.6667, 0.246], ["H", 0.8333, 0.0, 0.246], ["H", 0.6667, 0.1667, 0.246], ["H", 0.8333, 0.5, 0.246], ["H", 0.0, 0.8333, 0.246], ["H", 0.0, 0.3333, 0.246], ["O", 0.5031, 0.0079, 0.6072], ["Mg", 0.2581, 0.2723, 0.8323], ["Zn", 0.8651, 0.7583, 0.8988], ["Mg", 0.782, 0.7014, 0.8399], ["N", 0.2314, 0.9047, 0.8011], ["O", 0.6778, 0.7252, 0.9185], ["O", 0.4948, 0.3141, 0.9127], ["O", 0.4502, 0.7477, 0.8692], ["Mg", 0.654, 0.9714, 0.8658], ["Mg", 0.1774, 0.4997, 0.6296], ["O", 0.0019, 0.4919, 0.6077], ["O", 0.0369, 0.2783, 0.9118], ["N", 0.4027, 0.1531, 0.7468], ["O", 0.5009, 0.4778, 0.7668], ["Zn", 0.9917, 0.65, 0.9451], ["Mg", 0.5027, 0.6684, 0.6302], ["O", 0.2203, 0.2521, 0.7913], ["O", 0.8337, 0.0091, 0.6524], ["N", 0.0187, 0.5015, 0.962], ["Zn", 0.9834, 0.0207, 0.6808], ["O", 0.0161, 0.9732, 0.8121], ["O", 0.664, 0.3378, 0.9642], ["Zn", 0.4536, 0.3559, 0.7337], ["O", 0.6264, 0.8342, 0.767], ["Zn", 0.6149, 0.3886, 0.7882], ["Zn", 0.6757, 0.7787, 0.6901], ["Mg", 0.5189, 0.6248, 0.8916], ["N", 0.3596, 0.4979, 0.8294], ["O", 0.6612, 0.8399, 0.9663], ["Mg", 0.3927, 0.9066, 0.8942], ["O", 0.7688, 0.3428, 0.8673], ["N", 0.334, 0.809, 0.7186], ["Mg", 0.8139, 0.8327, 0.6288], ["O", 0.9596, 0.7671, 0.8605], ["Zn", 0.6816, 0.6723, 0.7735], ["O", 0.7099, 0.8492, 0.8319], ["Mg", 0.4153, 0.0159, 0.8264], ["N", 0.8566, 0.5765, 0.9124], ["O", 0.182, 0.3326, 0.965], ["O", 0.004, 0.0058, 0.9672], ["O", 0.476, 0.832, 0.6546], ["Zn", 0.1854, 0.3297, 0.679], ["O", 0.2614, 0.6074, 0.771], ["O", 0.3225, 0.1721, 0.9644], ["Zn", 0.6561, 0.9983, 0.6314], ["O", 0.003, 0.3089, 0.6733], ["Mg", 0.686, 0.5157, 0.944], ["Zn", 0.995, 0.1605, 0.6267], ["O", 0.9808, 0.4925, 0.724], ["Zn", 0.9155, 0.0136, 0.8385], ["O", 0.8309, 0.6801, 0.9665], ["Mg", 0.8309, 0.8485, 0.947], ["O", 0.9882, 0.9853, 0.6071], ["O", 0.3231, 0.3135, 0.7016], ["O", 0.8255, 0.1659, 0.6067], ["O", 0.4998, 0.0114, 0.965], ["Mg", 0.995, 0.4864, 0.6818], ["Zn", 0.4801, 0.7505, 0.7367], ["Mg", 0.9314, 0.3096, 0.88], ["O", 0.8449, 0.491, 0.6567], ["O", 0.5959, 0.9945, 0.9038], ["Zn", 0.897, 0.8395, 0.7333], ["O", 0.8374, 0.6687, 0.6087], ["Mg", 0.1595, 0.9848, 0.9432], ["Zn", 0.3405, 0.345, 0.6257], ["Zn", 0.7514, 0.002, 0.7381], ["Zn", 0.4737, 0.1506, 0.942], ["Mg", 0.8133, 0.5216, 0.7372], ["Mg", 0.3627, 0.3556, 0.9409], ["Mg", 0.1732, 0.6258, 0.7362], ["Mg", 0.5031, 0.4918, 0.6822], ["O", 0.3374, 0.6614, 0.607], ["O", 0.9878, 0.9544, 0.9157], ["O", 0.658, 0.8316, 0.6067], ["Mg", 0.3319, 0.4728, 0.7854], ["O", 0.1595, 0.6256, 0.6597], ["Zn", 0.8674, 0.2947, 0.746], ["N", 0.7259, 0.1501, 0.7192], ["N", 0.1625, 0.8286, 0.6113], ["Zn", 0.1726, 0.9998, 0.6275], ["O", 0.6629, 0.3377, 0.607], ["Mg", 0.5057, 0.1702, 0.6311], ["O", 0.1446, 0.1128, 0.6582], ["O", 0.5154, 0.5039, 0.9657], ["O", 0.68, 0.183, 0.6555], ["N", 0.8852, 0.715, 0.76], ["O", 0.1443, 0.8262, 0.9651], ["N", 0.4791, 0.2483, 0.8193], ["Mg", 0.8048, 0.1416, 0.6805], ["Mg", 0.1378, 0.9324, 0.8456], ["Mg", 0.1887, 0.4933, 0.9411], ["O", 0.7393, 0.3593, 0.764], ["O", 0.3644, 0.5201, 0.919], ["Zn", 0.5947, 0.1972, 0.7371], ["Mg", 0.6454, 0.9984, 0.943], ["Zn", 0.8448, 0.3312, 0.952], ["O", 0.3415, 0.169, 0.6076], ["Zn", 0.3344, 0.968, 0.7344], ["O", 0.6102, 0.0462, 0.8278], ["Zn", 0.8239, 0.3299, 0.6278], ["N", 0.4909, 0.6463, 0.7062], ["O", 0.3401, 0.6616, 0.9651], ["Mg", 0.3474, 0.659, 0.6789], ["O", 0.3402, 0.4972, 0.6554], ["Zn", 0.0242, 0.1307, 0.786], ["Zn", 0.2626, 0.5595, 0.8572], ["O", 0.3637, 0.0345, 0.6612], ["Zn", 0.0352, 0.8258, 0.7859], ["O", 0.3133, 0.0081, 0.9173], ["N", 0.1612, 0.3241, 0.6098], ["Zn", 0.0346, 0.1191, 0.8912], ["Zn", 0.4131, 0.9245, 0.6843], ["Zn", 0.3341, 0.1735, 0.679], ["N", 0.8232, 0.1506, 0.9628], ["Mg", 0.3435, 0.1384, 0.8867], ["O", 0.6289, 0.5611, 0.8668], ["Mg", 0.6929, 0.9756, 0.7987], ["O", 0.1828, 0.1366, 0.8632], ["O", 0.859, 0.1269, 0.7745], ["O", 0.6964, 0.5784, 0.8087], ["Mg", 0.6737, 0.4274, 0.889], ["Zn", 0.5149, 0.6946, 0.8339], ["O", 0.8756, 0.1102, 0.865], ["N", 0.8482, 0.9379, 0.7092], ["Zn", 0.9699, 0.594, 0.8789], ["O", 0.0812, 0.5105, 0.8689], ["Mg", 0.0063, 0.6469, 0.6316], ["Mg", 0.5059, 0.6663, 0.9466], ["Zn", 0.6522, 0.2497, 0.8368], ["Mg", 0.674, 0.5093, 0.6311], ["Zn", 0.2579, 0.7557, 0.7892], ["Mg", 0.3251, 0.1404, 0.7852], ["O", 0.5128, 0.344, 0.6551], ["O", 0.5121, 0.5098, 0.6068], ["O", 0.668, 0.6727, 0.6547], ["O", 0.3278, 0.9765, 0.8621], ["Mg", 0.6707, 0.3411, 0.6779], ["Zn", 0.528, 0.4477, 0.8338], ["Mg", 0.0052, 0.174, 0.9471], ["Zn", 0.3294, 0.8296, 0.6275], ["O", 0.6429, 0.4307, 0.7111]]}, "definitions": "The barrier for holes is the channel's valence edge less the insulator's, and that for electrons is the insulator's conduction edge less the channel's. By our own rule, the glass's valence edge passes over one filled level for every 20 anions, which in oxides usually puts it 0.2 to 0.7 eV under the highest, and with nitrogen can put it further. Its conduction edge passes over up to as many empty levels that are spread over fewer than ten atoms.", "run_times": ["r²SCAN and HSE06 on the channel's crystal (8 atoms): 8 s on 16 vCPUs (Intel Xeon).", "melt, quench and vibrations of the glass with PET-MAD, 6 runs (141 atoms): 3,472 to 3,669 s each on 4 vCPUs (AMD EPYC).", "r²SCAN relaxation of the glass in the DFT code, 6 runs (141 atoms): 331 to 997 s each on 16 vCPUs (AMD EPYC, Intel Xeon).", "levels of the glass in the DFT code, once with HSE06 and twice with dielectric-dependent PBE0, 6 runs (141 atoms): 510 to 981 s each on 16 vCPUs (AMD EPYC, Intel Xeon).", "melt and quench of the insulator on the channel with PET-MAD, 10 runs (309 atoms): 770 to 2,402 s each on 16 vCPUs (AMD EPYC, Intel Xeon).", "r²SCAN relaxation of the stack in the DFT code, 10 runs (405 atoms): 262 to 805 s each on 16 vCPUs (AMD EPYC, Intel Xeon)."]}